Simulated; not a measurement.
{"formula": "Sc6TeSe3", "space_group": "P2_1/m", "property": "plasma frequency and Fermi velocity", "method": {"name": "r²SCAN", "program": "The DFT code and BoltzTraP2 26.3.1", "known_error": "In our tests on 28 metals, its plasma frequencies missed the measured ones by 13% in the median and were mostly too high, most of all in the magnets Fe and FeSn, at 1.7 and 2.6 times the measured."}, "notes": ["BoltzTraP2 interpolated the bands from 990 irreducible k-points. The sums over the Fermi surface are at 300 K, without spin–orbit coupling. The plasma frequency is Drude's, unscreened. All electrons are taken to have one mean free path λ, which isn't calculated. Correlations that make electrons heavier are left out.", "These are the figures of the magnetic order that is given, and can change much with that order.", "The remaining notes are on the crystal's structure and ground state.", "r²SCAN can give a metal moments that are too large, or that the real one lacks, and can choose the wrong order."], "caution": "The crystal's structure or ground state is in some doubt; see the notes after the results.", "structure": {"cell": {"a": 11.432, "b": 3.799, "c": 11.263, "beta": 113.84}, "sites": [["Sc", "2e", 0.0361, 0.25, 0.3901], ["Sc", "2e", 0.1268, 0.25, 0.9498], ["Sc", "2e", 0.3919, 0.25, 0.5234], ["Sc", "2e", 0.5713, 0.25, 0.9125], ["Sc", "2e", 0.7197, 0.25, 0.2734], ["Sc", "2e", 0.7666, 0.25, 0.7533], ["Te", "2e", 0.4415, 0.25, 0.2873], ["Se", "2e", 0.0526, 0.25, 0.1541], ["Se", "2e", 0.3368, 0.25, 0.9076], ["Se", "2e", 0.7864, 0.25, 0.5279]], "relaxed_in": "r²SCAN", "starting_structure": "a calculated one from the Alexandria database"}, "values": {"plasma_frequency_eV": 1.67, "rms_fermi_velocity_1e5_m_per_s": 2.28, "resistivity_times_mean_free_path_1e-16_ohm_m2": 42.8, "lowest_plasma_frequency_eV": 1.57, "highest_plasma_frequency_eV": 1.86, "resistivity_times_mean_free_path_along_best_axis_1e-16_ohm_m2": 37.1, "resistivity_times_mean_free_path_along_worst_axis_1e-16_ohm_m2": 46.9, "spin_polarisation_of_current_percent": 7}, "ground_state": {"method": "r²SCAN", "program": "dft", "energy_above_hull_meV_per_atom": 89, "magnetic_order": "ferromagnetic", "kind_of_order_is_decided_in_this_method": false}, "notes_on_the_results": {"notes": ["The plasma frequency is 1.86 eV along b, 1.58 at 10° from the normal to the ab plane and 1.57 at 10° from a, with a root mean square of 1.67.", "The resistivity times λ is 37.1 × 10⁻¹⁶ Ω m² along b, 45.8 at 18° from the normal to the ab plane and 46.9 at 18° from a, with a harmonic mean of 42.8.", "The mean plasma frequency is 1.22 eV for the majority spin and 1.14 eV for the minority spin, which add in squares. In these sums the two spins have 0.28 and 0.19 states per eV and atom, with root-mean-square velocities of 2.16 and 2.44 × 10⁵ m/s. With one relaxation time, the current's spin polarisation is 7%, in favour of the majority spin.", "The remaining notes are on the crystal's structure and ground state.", "The magnetic order is undecided, since the lowest states are too close to rank with confidence."]}, "run_times": {"this_property": ["r²SCAN single point with band energies, 8 runs (20 atoms, 216 k-points, spin-polarised): from 77 s (bands at 52 k-points) to 3.2 min (bands at 495 k-points) on 16 vCPUs, summing to 18 min.", "BoltzTraP2, band interpolation and Boltzmann transport, 4 runs (20 atoms, 18 bands): from 4 s (52 irreducible k-points) to 9 s (990 irreducible k-points) on 4 vCPUs (AMD EPYC), summing to 23 s.", "Together these used 4.8 vCPU-hours."]}}